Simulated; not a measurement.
{"material": "amorphous Ca₀.₈La₀.₂O₀.₉₄N₀.₁ on monolayer MoS₂", "family": "amorphous insulators on monolayer channels", "design": {"channel": "MoS2", "host": "Ca", "guest": "La", "share": 0.2, "nitrogen": 0.1}, "what": "one cell of amorphous Ca₀.₈La₀.₂O₀.₉₄N₀.₁", "formula": "Ca42La10N6O48", "method": "Quenched from the melt with the learned potential PET-MAD, which also gave the vibrations, and relaxed with its cell in r²SCAN (our DFT code). The gap with vibrations is from one snapshot, so its difference from the gap at rest is noisy. A gap is at Γ. It passes over one filled level for every 20 anions, and up to as many empty ones that are spread over fewer than ten atoms. The optical permittivity is from r²SCAN in VASP.", "check_against_measurements": {"summary": "This method failed its check, against 20 barriers for holes by photoemission on MoS₂ and WS₂ of one or more layers. A change of insulator was 1.31 eV off (root mean square), where 0.5 was allowed and predicting no change gives 1.28. The values were 1.0 eV off, and the worst, one each of TiO₂ and ZnO, 2.5 eV. Three changes of channel on silica were 0.95 eV off, against 0.57. Six conduction edges by internal photoemission were from 0.4 eV too low to 1.4 eV too high. These figures are from before hydrogen was tethered to the anions in the melt. The channel's gap, which the barrier for electrons subtracts, is unchecked, as are the density, the permittivity and the bonds.", "properties": {}}, "caveats": ["By our own rule, a cell is partly crystallised if its cations' strongest Bragg peak is over half a perfect crystal's. Glassy ones have 0.15 to 0.4 of it, and some lie between.", "The hybrid's gaps of these glasses can miss those of real films by about 2 eV either way. Silica's is 9.9 eV against a measured 8.9 (Afanas'ev and Stesmans, 2000)."], "quench_ps": 13.8, "partly_crystallised": false, "density_g_cm3": 3.31, "optical_permittivity_zz": 5.526, "gap_ev": {"r2scan": 1.607, "hse06": 2.246, "dielectric_dependent_pbe0": 2.499, "dielectric_dependent_pbe0_with_vibrations": 2.458}, "cations": {"Ca": {"anions_around": 4.571, "median_bond_angstrom": 2.328}, "La": {"anions_around": 5.3, "median_bond_angstrom": 2.419}}, "largest_force_left_ev_angstrom": 0.051, "structure_from_learned_potential": {"lattice_angstrom": [[12.547, 0.0, 0.0], [0.0, 12.547, 0.0], [0.0, 0.0, 12.547]], "sites_fractional": [["O", 0.0306, 0.8122, 0.8567], ["Ca", 0.9491, 0.7866, 0.3783], ["O", 0.4661, 0.5197, 0.101], ["La", 0.0924, 0.0873, 0.5635], ["O", 0.9547, 0.6028, 0.0303], ["O", 0.7287, 0.4102, 0.8434], ["Ca", 0.3397, 0.5101, 0.9709], ["Ca", 0.3497, 0.4176, 0.1984], ["Ca", 0.6582, 0.8812, 0.8613], ["Ca", 0.829, 0.2641, 0.4839], ["Ca", 0.1735, 0.2424, 0.0355], ["Ca", 0.3468, 0.3079, 0.4331], ["Ca", 0.2039, 0.6945, 0.7797], ["N", 0.3164, 0.9096, 0.6434], ["O", 0.1755, 0.5802, 0.9317], ["La", 0.8021, 0.8951, 0.1068], ["Ca", 0.5151, 0.9224, 0.0955], ["N", 0.0244, 0.3391, 0.9791], ["O", 0.1452, 0.7509, 0.3568], ["Ca", 0.8013, 0.573, 0.4319], ["O", 0.646, 0.5948, 0.6036], ["O", 0.4113, 0.4252, 0.5705], ["Ca", 0.8276, 0.6265, 0.1609], ["Ca", 0.591, 0.0403, 0.4466], ["La", 0.5769, 0.6696, 0.0618], ["O", 0.3215, 0.3298, 0.9929], ["O", 0.5882, 0.8606, 0.4713], ["La", 0.7756, 0.4727, 0.6789], ["O", 0.8937, 0.0541, 0.0147], ["Ca", 0.3643, 0.3888, 0.74], ["Ca", 0.1203, 0.7394, 0.0043], ["Ca", 0.3893, 0.0853, 0.6573], ["O", 0.3594, 0.0294, 0.8479], ["Ca", 0.8337, 0.0811, 0.6614], ["O", 0.3869, 0.6733, 0.4352], ["O", 0.7948, 0.1383, 0.8252], ["O", 0.4644, 0.4929, 0.8492], ["O", 0.4645, 0.4119, 0.3356], ["Ca", 0.2813, 0.5639, 0.5659], ["La", 0.0715, 0.365, 0.5772], ["Ca", 0.4079, 0.85, 0.8153], ["N", 0.7056, 0.5173, 0.0771], ["Ca", 0.4369, 0.7927, 0.5697], ["Ca", 0.9996, 0.6038, 0.5931], ["O", 0.7996, 0.8993, 0.7128], ["Ca", 0.98, 0.0919, 0.1618], ["O", 0.9213, 0.6187, 0.312], ["Ca", 0.5368, 0.2903, 0.5745], ["N", 0.0224, 0.9371, 0.4815], ["O", 0.9458, 0.1823, 0.3241], ["Ca", 0.1115, 0.9142, 0.2773], ["O", 0.1925, 0.4408, 0.7023], ["O", 0.0046, 0.0249, 0.7339], ["Ca", 0.8843, 0.0298, 0.3883], ["O", 0.1378, 0.0909, 0.9457], ["La", 0.3078, 0.7065, 0.257], ["O", 0.9391, 0.5439, 0.7587], ["N", 0.9309, 0.926, 0.2401], ["O", 0.5205, 0.8075, 0.9522], ["O", 0.2052, 0.8281, 0.1437], ["Ca", 0.5908, 0.7556, 0.3213], ["O", 0.2144, 0.5462, 0.1966], ["O", 0.8929, 0.446, 0.5283], ["O", 0.4565, 0.1567, 0.4889], ["La", 0.428, 0.1808, 0.9327], ["O", 0.1071, 0.7324, 0.6369], ["Ca", 0.0912, 0.5784, 0.3314], ["Ca", 0.5125, 0.5372, 0.4589], ["Ca", 0.6634, 0.2528, 0.7859], ["Ca", 0.52, 0.6187, 0.7394], ["O", 0.697, 0.7604, 0.1752], ["O", 0.5932, 0.2429, 0.9566], ["Ca", 0.5998, 0.4661, 0.2247], ["Ca", 0.7339, 0.138, 0.9939], ["O", 0.7038, 0.3135, 0.6157], ["Ca", 0.1856, 0.8325, 0.5175], ["O", 0.8697, 0.7175, 0.5334], ["Ca", 0.9686, 0.8515, 0.6425], ["O", 0.4712, 0.2348, 0.739], ["O", 0.3976, 0.0632, 0.094], ["O", 0.5614, 0.7997, 0.7189], ["Ca", 0.9075, 0.6837, 0.8779], ["Ca", 0.8465, 0.4437, 0.9755], ["O", 0.251, 0.8241, 0.9052], ["Ca", 0.0793, 0.459, 0.8379], ["O", 0.3594, 0.6699, 0.6914], ["N", 0.2382, 0.9886, 0.6154], ["La", 0.1741, 0.9643, 0.7948], ["O", 0.165, 0.078, 0.1993], ["O", 0.7988, 0.8082, 0.9408], ["La", 0.7031, 0.7873, 0.5992], ["O", 0.7502, 0.0938, 0.4941], ["Ca", 0.5888, 0.4237, 0.9617], ["O", 0.658, 0.9868, 0.0218], ["La", 0.2494, 0.97, 0.0378], ["O", 0.1264, 0.5151, 0.4879], ["Ca", 0.9023, 0.9414, 0.8652], ["Ca", 0.1147, 0.2278, 0.317], ["Ca", 0.087, 0.497, 0.073], ["O", 0.1752, 0.25, 0.4807], ["O", 0.6463, 0.586, 0.3465], ["O", 0.9529, 0.2158, 0.5987], ["Ca", 0.3383, 0.1165, 0.2506], ["O", 0.2771, 0.2738, 0.2645], ["O", 0.4669, 0.7708, 0.1922], ["Ca", 0.9747, 0.1705, 0.8853]]}, "structure_after_r2scan": {"lattice_angstrom": [[12.489, 0.185, 0.091], [0.185, 12.506, -0.201], [0.091, -0.201, 12.611]], "sites_fractional": [["O", 0.0318, 0.811, 0.8471], ["Ca", 0.955, 0.7805, 0.3749], ["O", 0.4645, 0.5236, 0.1075], ["La", 0.0916, 0.0837, 0.5621], ["O", 0.951, 0.6065, 0.0226], ["O", 0.7254, 0.4169, 0.842], ["Ca", 0.336, 0.5147, 0.98], ["Ca", 0.3519, 0.4083, 0.1935], ["Ca", 0.6575, 0.8793, 0.8635], ["Ca", 0.8314, 0.2615, 0.4839], ["Ca", 0.171, 0.2461, 0.0344], ["Ca", 0.3472, 0.3095, 0.4327], ["Ca", 0.2039, 0.694, 0.7799], ["N", 0.314, 0.9075, 0.6468], ["O", 0.1739, 0.5837, 0.9315], ["La", 0.7965, 0.9018, 0.1091], ["Ca", 0.5152, 0.9242, 0.0952], ["N", 0.0244, 0.3444, 0.9742], ["O", 0.1447, 0.7421, 0.3519], ["Ca", 0.8058, 0.5695, 0.4256], ["O", 0.6474, 0.5975, 0.6077], ["O", 0.4124, 0.4263, 0.5693], ["Ca", 0.8283, 0.6306, 0.1591], ["Ca", 0.5937, 0.0385, 0.4476], ["La", 0.5749, 0.6697, 0.0652], ["O", 0.3197, 0.3331, 0.0001], ["O", 0.5875, 0.8605, 0.476], ["La", 0.7751, 0.4717, 0.6767], ["O", 0.8902, 0.059, 0.0189], ["Ca", 0.3659, 0.3977, 0.7394], ["Ca", 0.116, 0.7448, 0.0036], ["Ca", 0.3894, 0.0854, 0.6546], ["O", 0.362, 0.0332, 0.8435], ["Ca", 0.8353, 0.0837, 0.6645], ["O", 0.3793, 0.6754, 0.4373], ["O", 0.7948, 0.1427, 0.8296], ["O", 0.4614, 0.4997, 0.8549], ["O", 0.4642, 0.4133, 0.3336], ["Ca", 0.2757, 0.5675, 0.5673], ["La", 0.0733, 0.3625, 0.5781], ["Ca", 0.407, 0.8523, 0.8164], ["N", 0.7062, 0.5183, 0.0796], ["Ca", 0.4396, 0.7898, 0.5723], ["Ca", 0.0012, 0.599, 0.5899], ["O", 0.8017, 0.8971, 0.7144], ["Ca", 0.9783, 0.089, 0.1656], ["O", 0.9265, 0.611, 0.3047], ["Ca", 0.5372, 0.2876, 0.5754], ["N", 0.0242, 0.9317, 0.4796], ["O", 0.9461, 0.1787, 0.3342], ["Ca", 0.1135, 0.9109, 0.279], ["O", 0.1924, 0.4479, 0.7011], ["O", 0.0031, 0.0253, 0.7335], ["Ca", 0.8831, 0.0248, 0.3888], ["O", 0.1337, 0.0901, 0.9499], ["La", 0.3098, 0.6991, 0.2536], ["O", 0.939, 0.5437, 0.7537], ["N", 0.9344, 0.9209, 0.2355], ["O", 0.5196, 0.8038, 0.9512], ["O", 0.2072, 0.8235, 0.143], ["Ca", 0.5902, 0.7609, 0.3217], ["O", 0.2163, 0.5396, 0.1884], ["O", 0.893, 0.4432, 0.524], ["O", 0.4556, 0.1552, 0.491], ["La", 0.4277, 0.1807, 0.9328], ["O", 0.1172, 0.7212, 0.6278], ["Ca", 0.0974, 0.5688, 0.3284], ["Ca", 0.51, 0.5382, 0.4592], ["Ca", 0.6624, 0.2572, 0.7876], ["Ca", 0.5221, 0.6227, 0.7465], ["O", 0.6962, 0.7653, 0.1752], ["O", 0.5903, 0.249, 0.9556], ["Ca", 0.6024, 0.465, 0.2262], ["Ca", 0.7277, 0.1415, 0.9981], ["O", 0.7038, 0.313, 0.6181], ["Ca", 0.1923, 0.8255, 0.5127], ["O", 0.8741, 0.7141, 0.5292], ["Ca", 0.9736, 0.8481, 0.6422], ["O", 0.4694, 0.2369, 0.7388], ["O", 0.3936, 0.0634, 0.0906], ["O", 0.5623, 0.8027, 0.7198], ["Ca", 0.9079, 0.6866, 0.8731], ["Ca", 0.8456, 0.4471, 0.9711], ["O", 0.2488, 0.8267, 0.9059], ["Ca", 0.0788, 0.4627, 0.8374], ["O", 0.3634, 0.6699, 0.6929], ["N", 0.2386, 0.9845, 0.6127], ["La", 0.1738, 0.9671, 0.7944], ["O", 0.1649, 0.0739, 0.2055], ["O", 0.8014, 0.813, 0.9433], ["La", 0.7048, 0.7886, 0.5994], ["O", 0.7516, 0.091, 0.5003], ["Ca", 0.586, 0.4277, 0.964], ["O", 0.6517, 0.9908, 0.0127], ["La", 0.2463, 0.969, 0.0427], ["O", 0.1303, 0.5033, 0.4818], ["Ca", 0.8999, 0.9449, 0.8655], ["Ca", 0.115, 0.2262, 0.3199], ["Ca", 0.0834, 0.5018, 0.0703], ["O", 0.1774, 0.2429, 0.4816], ["O", 0.6455, 0.5887, 0.3485], ["O", 0.9532, 0.2183, 0.6029], ["Ca", 0.3428, 0.1127, 0.2528], ["O", 0.2759, 0.2722, 0.2651], ["O", 0.4652, 0.7749, 0.1946], ["Ca", 0.9708, 0.1737, 0.8901]]}, "run_times": ["r²SCAN and HSE06 on the channel in our DFT code, 2 runs (3 to 12 atoms): 8 to 30 s each on 16 vCPUs (AMD EPYC, Intel Xeon).", "melt, quench and vibrations of the glass with PET-MAD, 6 runs (106 atoms): 1,030 to 1,549 s each on 4 vCPUs (AMD EPYC, Intel Xeon).", "r²SCAN relaxation of the glass in our DFT code, 6 runs (106 atoms): 311 to 874 s each on 16 vCPUs (AMD EPYC, Intel Xeon).", "levels of the glass in our DFT code, once with HSE06 and twice with dielectric-dependent PBE0, 6 runs (106 atoms): 339 to 764 s each on 16 vCPUs (AMD EPYC, Intel Xeon).", "melt and quench of the film with PET-MAD, 16 runs (135 atoms): 1,023 to 1,934 s each on 4 vCPUs (Intel Xeon).", "relaxation of the sheet on the film with PET-MAD and D3, 16 runs (171 atoms): 200 to 476 s each on 4 vCPUs (AMD EPYC, Intel Xeon).", "r²SCAN+rVV10 relaxation of the stack in our DFT code, 15 runs (171 atoms): 85 to 183 s each on 16 vCPUs (AMD EPYC, Intel Xeon).", "r²SCAN+rVV10 relaxation of the stack in our DFT code, with no result as it stopped with an error, 2 runs: 82 to 107 s each on 16 vCPUs (AMD EPYC)."]}